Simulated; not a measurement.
{"formula": "NiF2", "space_group": "P4_2/mnm", "property": "the elastic constants, and the bulk, shear and Young's moduli", "method": {"name": "small strains, starting from the crystal as relaxed in PBE+D3", "program": "our DFT code", "run_in": "PBE+D3", "as_run": ["Our DFT code strained the relaxed crystal, in PBE+D3."], "in_general": "The cell is strained slightly along each independent direction, its atoms are relaxed, and the elastic constants are read from the stresses, in the ground state's own method and magnetic order. The moduli are Hill's means for a dense polycrystal at 0 K. They say how a perfect crystal gives at first, and nothing of when it yields or breaks. Our DFT code, VASP or ABINIT gives the forces and stresses, and our own scripts fit the constants to them. Outside our DFT code they also relax the atoms, and they correct VASP's stress for its cutoff."}, "notes": ["Our DFT code strained the relaxed crystal, in PBE+D3."], "caution": "Some of these results are doubtful; see the notes after them.", "values": {"bulk_modulus_in_GPa": 114, "shear_modulus_in_GPa": 39, "Young's_modulus_in_GPa": 105}, "structure": {"cell": {"a": 4.687, "c": 3.087}, "sites": [["Ni", "2a", 0, 0, 0], ["F", "4f", 0.3029, 0.3029, 0]], "relaxed_in": "PBE+D3", "starting_structure": "a measured one from the Crystallography Open Database"}, "notes_on_the_results": {"notes": ["Elastic constants in GPa (atoms relaxed under strains of about 1%, x along a and y in the plane of a and b): C₁₁ = 133, C₁₂ = 108, C₁₃ = 88.4, C₃₃ = 202, C₄₄ = 39.9, C₆₆ = 91.9.", "A polycrystal, by Hill's mean: bulk modulus 114 GPa, shear modulus 39.0 GPa, Young's modulus 105 GPa, Poisson's ratio 0.35. The crystal is so anisotropic that the mean is only a rough guide, since Reuss's and Voigt's bounds put the shear modulus between 31.3 and 46.6 GPa."], "on_the_method": {"caveats": ["D3's coefficients change steeply with this crystal's size, which may have given it a false cell, energy, modulus or magnetic order."]}}, "run_times": {"this_calculation": ["Our DFT code, PBE+D3 relaxation in a fixed cell for the elastic constants, 2 runs (6 atoms, 250 k-points, spin-polarised, 5 steps): 30 to 32 s each on 16 vCPUs (AMD EPYC).", "Our DFT code, PBE+D3 relaxation in a fixed cell for the elastic constants, 3 runs (6 atoms, 250 k-points, spin-polarised): from 10 s (1 step) to 22 s (4 steps) on 4 vCPUs (AMD EPYC), summing to 54 s.", "Together these used 20 vCPU-minutes."]}}